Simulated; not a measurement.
{"formula": "Ra2MnNbO6", "space_group": "I4/mmm", "property": "magnetic ground state among collinear orders", "method": {"name": "r²SCAN+U (U = 1.7 eV on Mn)", "program": "dft", "known_error": "On oxides and halides with a U in our tests, it told rightly whether a magnet has a net moment or is an antiferromagnet in 158 of 184, missed measured ordered moments by 0.3 μB on average, and gave an order to 10 of 11 that really have none."}, "notes": ["The moments are spins alone, and a site's is that within a sphere whose radius is about 0.4 of its atom's shortest bond.", "A label such as O1 counts that element's sites, in the structure's order.", "The values with spin–orbit coupling rest on a further run, with no atom moved and the spins started along c. All the others leave it out.", "Nearly all the compounds of Ra from which the hull is built are copies of like elements' compounds, so a missing competing phase is likelier than usual.", "In our tests on oxides, the gap in r²SCAN with a U missed measured ones by 0.5 eV on average, and was about as often too wide as too narrow."], "caution": "Some of these results are doubtful; see the notes after them.", "structure": {"cell": {"a": 5.645, "c": 8.876}, "sites": [["Ra", "4d", 0, 0.5, 0.25], ["Mn", "2a", 0, 0, 0], ["Nb", "2b", 0, 0, 0.5], ["O", "4e", 0, 0, 0.2788], ["O", "8h", 0.245, 0.245, 0]], "relaxed_in": "r²SCAN+U (U = 1.7 eV on Mn)", "starting_structure": "a guess, made by putting other elements into another crystal's structure, with its cell estimated from like compounds, by learned potentials and a fit to DFT's volumes"}, "values": {"magnetic_order": "antiferromagnetic", "kind_of_order_is_decided_in_this_method": true, "net_moment_μB_per_formula_unit": 0.0, "site_moments_μB": {"Mn": [3.35, -3.35], "O1": [0.04, -0.04]}, "with_spin_orbit": {"sizes_of_spin_moments_μB": {"Mn": 3.35}}, "without_it_on_the_same_k_points": {"sizes_of_spin_moments_μB": {"Mn": 3.35}}, "list_of_orders": [{"order": "the ground state's order (spins opposed in all of the Mn–Mn pairs at 5.65 Å and half at 5.97 Å)", "energy_meV_per_magnetic_atom": -8.0}, {"order": "spins opposed in half of the Mn–Mn pairs at 5.65 Å and half at 5.97 Å", "energy_meV_per_magnetic_atom": -7.0}, {"order": "spins opposed in none of the Mn–Mn pairs at 5.65 Å and all at 5.97 Å", "energy_meV_per_magnetic_atom": -1.5}, {"order": "parallel spins", "energy_meV_per_magnetic_atom": 0}]}, "ground_state": {"method": "r²SCAN+U", "program": "dft", "energy_above_hull_meV_per_atom": 29}, "notes_on_the_results": {"notes": ["By their coarse meshes of k-points, the list's energies can be several meV off.", "Spins are opposed in all of the Mn–Mn pairs at 5.65 Å and in half at 5.97 Å. The spins form alternating (110) layers, 4.0 Å apart.", "This is the lowest state found from four collinear starts. The list's distances and energies, per Mn, are from rougher runs with fewer k-points, on the structure relaxed from parallel spins. With the full k-points, and relaxed only where that promised a gain, this state lies 7.9 meV per Mn below parallel spins. Relaxing this order promised next to no gain, so its structure is the one to which the parallel start relaxed. In rougher runs, whose k-points may differ, another magnetic order lies only 1.0 meV per Mn above the one that is given, and has a gap in r²SCAN+U that is about 0.7 eV wider.", "The electrons with a U may settle in several states, and this is the lowest that a search found in this cell."]}}